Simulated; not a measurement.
{"formula": "LiDyO2", "space_group": "Pnma", "property": "Bader charges", "method": {"name": "r²SCAN, with Bader's analysis of the density", "program": "our DFT code", "known_error": "In our tests on ten compounds of lanthanides with 4f in the core, our DFT code's charge on the lanthanide was 0.03 to 0.08 e higher than VASP's, and no other element's differed by more."}, "notes": ["Sites are numbered by element in the order of the structure's list, and are given only where an element's atoms differ by 0.05 e or more.", "A Bader charge is not an oxidation state: in a salt it's usually smaller, and in an alloy it also counts how the atoms share the space.", "Our own script averages the atoms' charges, and gives any maximum of the density on a bond between two like atoms of a non-metal or metalloid to those atoms.", "The remaining notes are on the crystal's structure and ground state.", "Dy is calculated as trivalent, with its 4f electrons held in the core, so their moment and levels are left out. Its PAW file is pslibrary's, regenerated with an added f projector that was set by agreement with VASP.", "The gap in r²SCAN is usually too narrow, but the 4f levels that are left out, above all Pr's and Tb's, can really lie inside a wide gap, and make the real one narrower still."], "caution": "The crystal's structure or ground state is in some doubt; see the notes after the results.", "values": {"mean_charges_e": {"Li": 0.88, "Dy": 2.14, "O": -1.51}, "charges_of_unlike_sites_e": {"O1": -1.55, "O2": -1.47}, "mean_basin_volumes_Å3": {"Li": 3.1, "Dy": 13.6, "O": 16.3}}, "structure": {"cell": {"a": 11.147, "b": 3.366, "c": 5.266}, "sites": [["Li", "4c", 0.0665, 0.25, 0.0962], ["Dy", "4c", 0.3597, 0.25, 0.0457], ["O", "4c", 0.0266, 0.25, 0.7421], ["O", "4c", 0.2049, 0.25, 0.3056]], "relaxed_in": "r²SCAN", "starting_structure": "a calculated one from the Materials Project"}, "ground_state": {"method": "r²SCAN", "program": "our DFT code", "energy_above_hull_meV_per_atom": 0, "magnetic_order_without_4f_moments": "none"}, "notes_on_the_results": {"notes": ["The remaining notes are on the crystal's structure and ground state.", "Learned potentials relaxed some other structures of this formula and put them higher, and DFT didn't calculate them, so one may still be lower."]}, "run_times": {"this_property": ["Our DFT code, r²SCAN single point with Bader charges (16 atoms, 216 k-points): 19 s on 4 vCPUs (AMD EPYC)."]}}